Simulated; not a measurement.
{"formula": "C13H10ClI2N", "space_group": "C2/c", "property": "refractive index and optical absorption", "method": {"name": "r²SCAN+rVV10 by independent particles, moved to HSE06's gap, without excitons, local fields, phonons or spin–orbit coupling", "program": "dft", "known_error": "In our tests on three crystals of molecules or rare-gas atoms the refractive index was 6 to 9% too high, partly because their relaxed cells are denser than the measured ones."}, "notes": ["Local fields, which are strong in a molecule or a molecular ion, would lower the index most along its bonds, and can halve the birefringence. If p, d or f levels of I form a band edge, spin–orbit coupling mixes them, which can brighten a weak or forbidden transition, though not one that parity forbids.", "The onsets rest on HSE06's gap, which is too narrow in such crystals, and leave out excitons, which lower a real edge and so take back much of that error, or reverse it. In our two tests, that gap lay 0.3 and 0.4 eV above the measured edge of absorption.", "Coordinates of k are in the reciprocal axes of the conventional cell.", "The remaining notes are on the crystal's structure and ground state.", "With spin–orbit coupling a gap in r²SCAN+rVV10 is usually too narrow, so it needn't be nearer the real one than the gap without."], "caution": "Some of these results are doubtful; see the notes after them.", "values": {"refractive_index_at_long_wavelengths": 2.19, "electronic_permittivity": 4.82, "refractive_index_at_589_nm": 2.53, "refractive_index_at_589_nm_by_polarisation": {"at 20° from a": 2.02, "along b": 2.04, "at 12° from c": 3.31}, "birefringence_at_long_wavelengths": 0.81, "birefringence_at_589_nm": 1.289, "abbe_number": null, "onset_of_direct_absorption_at_1_per_μm_eV": 2.57, "onset_above_band_gap_eV": 0.33, "onset_of_direct_absorption_at_10_per_μm_eV": 2.75, "direct_absorption_at_589_nm_per_μm": 0, "efficiency_of_an_ideal_solar_cell_0.5_μm_thick_by_direct_absorption_percent": 10.8}, "structure": {"cell": {"a": 10.072, "b": 17.992, "c": 8.808, "beta": 122.33}, "sites": [["C", "4e", 0, 0.0606, 0.25], ["C", "8f", 0.1067, 0.0225, 0.4067], ["C", "8f", 0.107, 0.0569, 0.9027], ["C", "8f", 0.1788, 0.4401, 0.791], ["C", "8f", 0.1796, 0.4814, 0.2828], ["C", "8f", 0.2163, 0.0592, 0.5692], ["C", "8f", 0.217, 0.0977, 0.055], ["H", "4e", 0, 0.1209, 0.25], ["H", "4e", 0, 0.8496, 0.25], ["H", "8f", 0.0942, 0.4084, 0.6739], ["H", "8f", 0.096, 0.453, 0.159], ["H", "8f", 0.2154, 0.1195, 0.5727], ["H", "8f", 0.2193, 0.1579, 0.0496], ["N", "4e", 0, 0.9077, 0.25], ["I", "8f", 0.0005, 0.2757, 0.092], ["Cl", "4e", 0, 0.7365, 0.25]], "relaxed_in": "r²SCAN+rVV10", "starting_structure": "a measured one from the Crystallography Open Database"}, "ground_state": {"method": "r²SCAN+rVV10", "program": "dft", "energy_above_hull_meV_per_atom": 158, "magnetic_order": "none"}, "notes_on_the_results": {"notes": ["Every transition is moved up by 0.73 eV, which makes the least direct gap 2.32 eV, as in HSE06. The band gap in HSE06 is 2.25 eV, and without phonons nothing is absorbed between the two.", "The transition across r²SCAN+rVV10's least direct gap, at a point near k = (0.3, 0.05, 0.25), is forbidden or nearly so: its Kane energy 2|p|²/m is under 0.01 eV. The first transition at that point whose mean Kane energy is 1 eV or more lies 1.17 eV higher.", "The polarisations' onsets lie close together: their spread, from where one reaches 1 per μm to where all do, is 0.04 eV.", "Up to 9 eV, the mean ε₂, smoothed by 0.1 eV, has 5 peaks, of which the lowest in energy and the most prominent are 11 at 2.9 eV, 3.6 at 4.7 eV, 2.0 at 5.9 eV and 1.7 at 6.6 eV.", "The mean index rises by 0.6193 from 656 to 486 nm, for an Abbe number of 2.5, which doesn't count, since the crystal absorbs at or near those wavelengths.", "Sunlight (AM1.5G) offers 9.8 mA/cm² above the band gap of 2.25 eV, of which a film 500 nm thick on a mirror, with no reflection at its front, absorbs 6.0 by direct transitions. With only the radiative loss of a perfect absorber with that gap, a film's efficiency would be 10.8%.", "Spin–orbit coupling, which is left out, narrows the least direct gap by 0.20 eV, and may move the onsets by as much.", "The remaining notes are on the crystal's structure and ground state.", "In our tests on crystals of molecules, so narrow a gap in r²SCAN+rVV10 was typically 25 to 40% narrower than HSE06's, which may itself be too narrow."]}, "run_times": {"this_property": ["HSE06 single point with band energies (54 atoms, 20 k-points, bands at 5 k-points): 34 s on 32 vCPUs (Intel Xeon).", "r²SCAN+rVV10 single point with independent-particle optics (54 atoms, 36 k-points, 258 bands, k·p interpolation between the k-points): 80 s on 16 vCPUs (Intel Xeon).", "r²SCAN+rVV10 single point with independent-particle optics (54 atoms, 36 k-points, 1 k-point for the optics, 74 empty bands): 46 s on 16 vCPUs (Intel Xeon).", "Together these used 52 vCPU-minutes."]}}